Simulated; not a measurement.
{"formula": "Cu2HgSiTe4", "space_group": "I-42m", "property": "point defect", "of": {"defect": "Hg on Cu's site"}, "method": {"name": "HSE06 supercell at one k-point, with the atoms relaxed from where r²SCAN+rVV10 left them after a search in PBEsol, and corrected for its size, with r²SCAN+rVV10's changes of energy in a larger supercell of 128 atoms", "program": "VASP 6.6.1, with our DFT code for the band gap and the permittivities, and pydefect 0.10.1 for the correction", "known_error": "This sort of defect wasn't checked systematically, but donors' levels deeper than 0.1 eV were 0.3 eV from measured ones on average, and anion vacancies' 0.5 eV; those tests had no larger supercell and no relaxation in the hybrid."}, "notes": ["Charges from +1 to −1 were calculated, in a supercell of 48 atoms whose images lie 11.3 Å apart. There, at one mean-value k-point, away from Γ, VASP relaxed seven defect structures with PBEsol, and then, with r²SCAN+rVV10, the best at each charge that the defect held. A relaxation stops, often at its first step in the second functional, once it is predicted to gain under 4 meV more in the first or 8 meV in the second, and that gain is counted. One that runs out of steps may have up to 50 meV left. The size correction (after Kumagai and Oba) uses a static permittivity of 13.5 to 16.0 by axis, from our DFT code's perturbation theory with r²SCAN. That functional gives this crystal a direct gap of only 0.36 eV, so the permittivity is a rough one, from a coarse k-mesh that avoids the points of high symmetry.", "Only the nearest neighbours are listed, so longer bonds may be left out.", "A shallow level's depth isn't the hybrid's own, since the model takes its mass and permittivity from the study in r²SCAN.", "The remaining notes are on the crystal's structure and ground state.", "The ground state's two gaps alone don't show whether spin–orbit coupling has inverted the bands.", "r²SCAN+rVV10 puts Cu's and Ag's filled d levels too high, so such a compound's gap is typically 0.6 to 1.1 eV too narrow, and can close.", "With spin–orbit coupling a gap in r²SCAN+rVV10 is usually too narrow, unless the bands are inverted, so it needn't be nearer the real one than the gap without."], "caution": "Some of these results are doubtful; see the notes after them.", "structure": {"cell": {"a": 6.116, "c": 11.78}, "sites": [["Cu", "4d", 0, 0.5, 0.25], ["Hg", "2a", 0, 0, 0], ["Si", "2b", 0, 0, 0.5], ["Te", "8i", 0.2295, 0.2295, 0.3646]], "relaxed_in": "r²SCAN+rVV10", "starting_structure": "a calculated one from the Materials Project"}, "values": {"host_band_gap_eV": 0.84, "stable_charges": [1, 0], "transition_levels": [{"charges": "+1/0", "above_valence_band_eV": 0.84, "below_conduction_band_eV": 0.0, "kind": "shallow donor"}]}, "ground_state": {"method": "r²SCAN+rVV10", "program": "our DFT code", "energy_above_hull_meV_per_atom": 0, "magnetic_order": "none"}, "notes_on_the_results": {"notes": ["VASP then relaxed the perfect cell and two of the defect's structures in HSE06, on the same lattice but without dispersion forces. The perfect cell's atoms moved by up to 0.03 Å, which gained 0.10 eV, and the defect's structures were given the same moves beforehand. The valence-band top is the perfect cell's highest level, moved by r²SCAN's step from its k-point to the true top. The gap of 0.84 eV is HSE06's by our DFT code on r²SCAN's structure, less the 0.01 eV by which relaxing narrowed it at the cell's k-point. These values leave out spin–orbit coupling, which narrows the ground state's gap by 0.16 eV.", "With r²SCAN+rVV10, VASP also relaxed the states that are stable or nearly so in a larger supercell, of 128 atoms whose images lie 17.0 Å apart, and corrected them likewise. That changed their energies by +0.01 eV at +1. HSE06 wasn't run in that cell, and its energies at those charges are given the same changes.", "As the Fermi level rises through the gap, the defect's charge goes from +1 to 0. (+1/0) is shallow: no deeper state of its electron was found, and a hydrogen-like model with a calculated band mass of 0.16 free-electron masses binds it by under 0.01 eV. No negative state was found to be stable in the gap.", "Counting from the valence-band top, the study from r²SCAN+rVV10's energies, in HSE06's gap of 0.85 eV on r²SCAN's structure, has (+1/0) shallow, under 0.01 eV from the conduction-band bottom by a hydrogen-like model.", "At a charge of +1, it has 4 Te at 2.79 Å, where Cu had 4 Te at 2.57 Å.", "In HSE06 some of the charge is in a band at a charge of 0, so that state is left out.", "The defect's own relaxation in HSE06 gained 0.01 eV at +1.", "At a charge of −1 the extra electrons spread widely from each of the search's usual starting structures that settled in PBEsol, whose conduction band lies too low. So two distorted starting structures were relaxed again at a k-point where that band lies 0.42 eV higher. None gave a settled structure with those electrons localised in the gap. A DX centre isn't ruled out.", "These further numbers aren't settled. A state at a charge of 0 isn't counted, since some of the charge is in a band. If it is counted, then by HSE06's own states, at +1 and 0, (+1/0) lies 0.38 eV inside the conduction band. The energy of so spread an electron depends on the cell. At its one k-point, the perfect crystal's lowest empty level lies 0.60 eV above the conduction-band bottom, and the electron gains up to 0.10 eV by exchange with itself."]}, "run_times": {"this_property": ["Our DFT code, r²SCAN single point, 2 runs (8 atoms): 7 s (75 k-points) and 16 s (200 k-points) on 4 vCPUs (AMD EPYC).", "Our DFT code, r²SCAN single point with band energies, 4 runs (8 atoms, 5×5×5 k-mesh): from 11 s (bands at 3 k-points) to 19 s (bands at 70 k-points) on 4 vCPUs (AMD EPYC), summing to 55 s.", "Our DFT code, HSE06 single point with band energies (8 atoms, 75 k-points, bands at 2 k-points): 59 s on 16 vCPUs (AMD EPYC).", "Our DFT code, HSE06 single point (8 atoms, 75 k-points): 40 s on 16 vCPUs (AMD EPYC).", "Our DFT code, r²SCAN DFPT permittivity and Born charges with their ground state (8 atoms, 75 k-points): 3.9 min on 16 vCPUs (AMD EPYC).", "Our DFT code, r²SCAN DFPT Γ-point phonons with their ground state (8 atoms, 75 k-points): 12 min on 16 vCPUs (AMD EPYC).", "pydefect, finite-size charge corrections, 8 runs: 2 to 3 s each on 4 vCPUs (AMD EPYC), summing to 23 s.", "Its runs, timed or not, include those on the perfect crystal, and the semilocal search for the defect's structures."]}}